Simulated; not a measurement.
{"material": "Hf0.5Zr0.5O2 with Sr on 3.12% of the cation sites, compensating vacancies on 1.56% of the O sites and uncompensated vacancies on 3.12% of the O sites, stress-free", "series": ["Hf0.5Zr0.5O2 with 1 Sr on cation sites, 1 anion vacancy and n uncompensated anion vacancies, in a cell of 32 formula units, stress-free: the number n changes", "Hf0.5Zr0.5O2 with 1 X on cation sites, 1 anion vacancy and 2 uncompensated anion vacancies, in a cell of 32 formula units, stress-free: the element X changes", "Fluorite oxides with 1 Sr on cation sites, 1 anion vacancy and 2 uncompensated anion vacancies, in a cell of 32 formula units, stress-free: the host changes"], "method": "Plane-wave PAW DFT in our DFT code, with static nuclei, in a neutral periodic cell of 32 formula units, Zr16Hf15SrO61. Structures were searched with the learned potential PET-MAD, which also proposed the steps, and relaxed on r²SCAN+rVV10's forces at the k-point (¼, ¼, ¼). Values in r²SCAN, PBEsol and LDA are each relaxed again in that functional, on its own lattice, and HSE06's are single points on the r²SCAN+rVV10 structures. Energies, gaps and charges are taken on four k-points that include Γ, after a search for lower electronic states, which also tries spin in the main method, and in the others if the gap is narrow. A gap is between the last filled and the first empty level there, a defect's included. The smooth cutoff is centred at 570 eV, or 510 eV in HSE06. The cell's edges are free and its angles held, but for the monoclinic phase's own. The polar phase's long axis is a, its polar and spacer layers alternate along b, and its polar axis is c. Space groups are those of the pure oxides. Each phase was tested for a plateau by relaxing its atoms further, towards 0.001 eV/Å, and then its cell if they moved, and any fall of over 0.5 meV per formula unit was kept. The cations are in one fixed quasi-random arrangement. Coordinations are Hoppe's effective ones, with their weighted bond lengths. PET-MAD tried each compensating vacancy or guest anion on each site in turn, separately in each stress-free phase. Uncompensated vacancies were put in one at a time, and r²SCAN+rVV10 tried each on every distinct site of each stress-free phase. The search for the tetragonal phase leans against forms in which Hf and Zr lose their eighth bond, and of two searches for a sevenfold phase, one that keeps it whole is preferred to one that half collapses. Two cells' levels are lined up by the mean electrostatic potential at their O atoms. There is no vibrational, surface or interface energy.", "known_errors": ["The checks against measurements give mean differences, for r²SCAN+rVV10 unless another method is named. Our marks were set beforehand. A value's is in brackets, and changes between compositions or stresses have to be within 50% of their size, with 80% going the right way.", "The polar phase's lattice constants, against measured ones of HfO2 with Ce, Y or Zr and of ZrO2: 0.6% off on 16 values (mark 1%). This met our marks.", "The HSE06 gap, against a film of Hf0.5Zr0.5O2: 6% too high on 1 value (mark 10%). This met our marks.", "The tetragonal phase's energy over the monoclinic's at 0 K, against the heats of that change in hot HfO2 and ZrO2: 28% too high on 2 values (mark 30%); the change is 98% off. This missed our marks.", "Whether the dopants with which one lab found a high remanent polarisation (Y, La, Sr, Ba, Nd, Sm and Er) favour polar over monoclinic HfO2, at 6.25%, more than those with a low one (Al, Ga, In, Mg, Co and Ni): 42 of 42 pairs go the right way. This met our marks. The order within either group wasn't tested.", "Which way HfO2's phases move with more Y, Sr, Ba, Mg or Ce, against experiment: 5 of 6 go the right way. This met our marks. The wrong one is Mg's.", "Other dopants weren't checked, nor the effects of vacancies or strain.", "VASP's r²SCAN+rVV10 differs by 6% on 23 energies (of 36 meV per formula unit on average).", "In undoped crystals, on 33 energies (of 47 meV per formula unit on average), the differences from the RPA are 6% for r²SCAN+rVV10, 33% for r²SCAN, 13% for PBEsol, 35% for LDA and 50% for HSE06.", "A doped cell's stress-free phases are searched twice, the second time harder. So a lower form may remain.", "Another quasi-random arrangement of the dopants changed 84 energies between phases by 24% on average, and 28 meV per formula unit at most."], "doubts": ["Some of these results are doubtful; see the notes after them."], "energy_over_the_polar_phase_meV_per_formula_unit": {"monoclinic (P2₁/c)": {"r²SCAN+rVV10": -17.2, "r²SCAN": -32.2, "PBEsol": -33.9, "LDA": -21.7, "HSE06": -41.4, "methods_agree_on_the_sign": "yes"}, "antipolar orthorhombic (Pbca)": {"r²SCAN+rVV10": -13.7, "r²SCAN": -11.9, "PBEsol": -12.8, "LDA": -11.2, "HSE06": -10.4, "methods_agree_on_the_sign": "yes"}, "tetragonal (P4₂/nmc)": {"r²SCAN+rVV10": 15.6, "r²SCAN": 18.6, "PBEsol": 13.1, "LDA": 3.4, "HSE06": 17.5, "methods_agree_on_the_sign": "yes"}}, "lowest_of_these": {"r²SCAN+rVV10": "monoclinic", "r²SCAN": "monoclinic", "PBEsol": "monoclinic", "LDA": "monoclinic", "HSE06": "monoclinic"}, "changes": {"from": "Hf0.5Zr0.5O2 with Sr on 3.12% of the cation sites and compensating vacancies on 1.56% of the O sites, stress-free", "the monoclinic (P2₁/c) phase's energy over the polar phase's, in meV per formula unit": {"r²SCAN+rVV10": 8.0, "r²SCAN": 9.5, "PBEsol": 8.3, "LDA": 8.0, "HSE06": 11.0, "methods_agree_on_the_sign": "yes"}, "the antipolar orthorhombic (Pbca) phase's energy over the polar phase's, in meV per formula unit": {"r²SCAN+rVV10": 2.4, "r²SCAN": 1.5, "PBEsol": 0.3, "LDA": 3.2, "HSE06": 0.5, "methods_agree_on_the_sign": "too close to tell"}, "the tetragonal (P4₂/nmc) phase's energy over the polar phase's, in meV per formula unit": {"r²SCAN+rVV10": -21.0, "r²SCAN": -16.0, "PBEsol": -17.7, "LDA": -21.3, "HSE06": -17.6, "methods_agree_on_the_sign": "yes", "note": "In the other case the tetragonal cell has lost many of its eighth bonds."}, "the polar phase's gap, in eV": {"r²SCAN+rVV10": -2.77, "r²SCAN": -2.79, "PBEsol": -2.61, "LDA": -2.67, "HSE06": -3.28, "methods_agree_on_the_sign": "yes"}, "the polar phase's last filled and first empty levels, in eV": {"HSE06": [3.53, 0.25]}}, "phases": {"polar orthorhombic (Pca2₁)": {"search": "The last vacancy had 62 distinct sites, and r²SCAN+rVV10 refined 6.", "r²SCAN+rVV10": {"a_b_c_A": [5.239, 5.05, 5.084], "volume_per_cation_site_A3": 33.63, "by_element": {"Sr": {"coordination": 5.8, "bond_A": 2.463, "bader_charge_e": 1.52}, "Hf": {"coordination": 6.6, "bond_A": 2.126, "bader_charge_e": 2.71}, "Zr": {"coordination": 6.3, "bond_A": 2.142, "bader_charge_e": 2.56}, "O": {"coordination": 3.4, "bond_A": 2.136, "bader_charge_e": -1.36}}, "mean_anion_shifts_from_fluorite_A": {"tetragonal_along_a": 0.342, "polar_along_c": 0.275, "antipolar_along_c": 0.266}, "rms_shift_from_the_pure_phase_A": 0.14}, "r²SCAN": {"a_b_c_A": [5.253, 5.062, 5.099]}, "PBEsol": {"a_b_c_A": [5.229, 5.044, 5.077]}, "LDA": {"a_b_c_A": [5.182, 5.007, 5.034]}, "gap_eV": {"r²SCAN+rVV10": 1.28, "r²SCAN": 1.3, "PBEsol": 0.98, "LDA": 0.89, "HSE06": 1.88}, "lowest_sites_found": [{"what": "anion vacancy", "bonded_sites": ["Zr", "Zr", "Zr", "Zr"], "nearest_dopant_A": 4.0, "nearest_vacancy_A": 2.8}, {"what": "anion vacancy", "bonded_sites": ["Hf", "Sr", "Zr", "Zr"], "nearest_dopant_A": 2.1, "nearest_vacancy_A": 3.4}, {"what": "anion vacancy", "bonded_sites": ["Hf", "Sr", "Zr"], "nearest_dopant_A": 2.0, "nearest_vacancy_A": 2.8}]}, "monoclinic (P2₁/c)": {"search": "The last vacancy had 62 distinct sites, and r²SCAN+rVV10 refined 6.", "r²SCAN+rVV10": {"a_b_c_A": [5.266, 5.11, 5.217], "angles_deg": [90.0, 90.0, 98.8], "volume_per_cation_site_A3": 34.68, "by_element": {"Sr": {"coordination": 5.1, "bond_A": 2.45, "bader_charge_e": 1.52}, "Hf": {"coordination": 6.5, "bond_A": 2.121, "bader_charge_e": 2.66}, "Zr": {"coordination": 6.4, "bond_A": 2.138, "bader_charge_e": 2.58}, "O": {"coordination": 3.4, "bond_A": 2.132, "bader_charge_e": -1.36}}}, "r²SCAN": {"a_b_c_A": [5.306, 5.136, 5.213], "angles_deg": [90.0, 90.0, 99.1]}, "PBEsol": {"a_b_c_A": [5.274, 5.112, 5.204], "angles_deg": [90.0, 90.0, 99.2]}, "LDA": {"a_b_c_A": [5.215, 5.065, 5.172], "angles_deg": [90.0, 90.0, 99.1]}, "gap_eV": {"r²SCAN+rVV10": 1.04, "r²SCAN": 1.09, "PBEsol": 0.76, "LDA": 0.66, "HSE06": 1.54}, "last_filled_and_first_empty_levels'_shifts_from_the_polar_phase_eV": {"HSE06": [-0.01, -0.36]}, "lowest_sites_found": [{"what": "anion vacancy", "bonded_sites": ["Hf", "Sr", "Zr", "Zr"], "nearest_dopant_A": 2.2, "nearest_vacancy_A": 3.0}, {"what": "anion vacancy", "bonded_sites": ["Hf", "Hf", "Zr", "Zr"], "nearest_dopant_A": 6.0, "nearest_vacancy_A": 4.2}, {"what": "anion vacancy", "bonded_sites": ["Hf", "Sr", "Zr"], "nearest_dopant_A": 2.1, "nearest_vacancy_A": 3.0}]}, "antipolar orthorhombic (Pbca)": {"search": "The last vacancy had 62 distinct sites, and r²SCAN+rVV10 refined 6.", "r²SCAN+rVV10": {"a_b_c_A": [5.255, 5.021, 5.08], "volume_per_cation_site_A3": 33.51, "by_element": {"Sr": {"coordination": 6.4, "bond_A": 2.477, "bader_charge_e": 1.6}, "Hf": {"coordination": 6.5, "bond_A": 2.123, "bader_charge_e": 2.68}, "Zr": {"coordination": 6.4, "bond_A": 2.142, "bader_charge_e": 2.57}, "O": {"coordination": 3.3, "bond_A": 2.133, "bader_charge_e": -1.36}}}, "r²SCAN": {"a_b_c_A": [5.265, 5.036, 5.097]}, "PBEsol": {"a_b_c_A": [5.247, 5.015, 5.074]}, "LDA": {"a_b_c_A": [5.206, 4.976, 5.03]}, "gap_eV": {"r²SCAN+rVV10": 1.61, "r²SCAN": 1.59, "PBEsol": 1.25, "LDA": 1.19, "HSE06": 2.25}, "last_filled_and_first_empty_levels'_shifts_from_the_polar_phase_eV": {"HSE06": [-0.29, 0.08]}, "lowest_sites_found": [{"what": "anion vacancy", "bonded_sites": ["Hf", "Hf", "Zr", "Zr"], "nearest_dopant_A": 4.2, "nearest_vacancy_A": 4.8}, {"what": "anion vacancy", "bonded_sites": ["Hf", "Zr", "Zr", "Zr"], "nearest_dopant_A": 4.0, "nearest_vacancy_A": 2.9}, {"what": "anion vacancy", "bonded_sites": ["Hf", "Hf", "Sr"], "nearest_dopant_A": 2.0, "nearest_vacancy_A": 2.9}]}, "tetragonal (P4₂/nmc)": {"search": "The last vacancy had 62 distinct sites, and r²SCAN+rVV10 refined 6.", "r²SCAN+rVV10": {"a_b_c_A": [5.148, 5.094, 5.091], "volume_per_cation_site_A3": 33.38, "by_element": {"Sr": {"coordination": 7.5, "bond_A": 2.512, "bader_charge_e": 1.6}, "Hf": {"coordination": 6.6, "bond_A": 2.13, "bader_charge_e": 2.73}, "Zr": {"coordination": 6.4, "bond_A": 2.156, "bader_charge_e": 2.55}, "O": {"coordination": 3.4, "bond_A": 2.146, "bader_charge_e": -1.37}}, "rms_shift_from_the_pure_phase_A": 0.32, "share_of_Hf_and_Zr_with_eight_bonds_of_those_that_vacancies_allow": 0.46}, "r²SCAN": {"a_b_c_A": [5.168, 5.106, 5.101]}, "PBEsol": {"a_b_c_A": [5.136, 5.087, 5.084]}, "LDA": {"a_b_c_A": [5.082, 5.045, 5.045]}, "gap_eV": {"r²SCAN+rVV10": 1.51, "r²SCAN": 1.54, "PBEsol": 1.18, "LDA": 1.07, "HSE06": 2.15}, "last_filled_and_first_empty_levels'_shifts_from_the_polar_phase_eV": {"HSE06": [-0.16, 0.12]}, "lowest_sites_found": [{"what": "anion vacancy", "bonded_sites": ["Zr", "Zr", "Zr", "Zr"], "nearest_dopant_A": 4.2, "nearest_vacancy_A": 3.3}, {"what": "anion vacancy", "bonded_sites": ["Hf", "Zr", "Zr", "Zr"], "nearest_dopant_A": 4.0, "nearest_vacancy_A": 5.3}, {"what": "anion vacancy", "bonded_sites": ["Hf", "Hf", "Sr", "Zr"], "nearest_dopant_A": 2.1, "nearest_vacancy_A": 3.3}]}, "non-polar orthorhombic (Pbcn)": {"not_found": "The Pbcn phase wasn't found with fewer vacancies, so there was no cell to put these in."}}, "r²SCAN+rVV10_structure_of_the_polar_phase": {"cell_A": [[10.478, 0.0, 0.0], [0.0, 10.1, 0.0], [0.0, 0.0, 10.168]], "fractional_positions": {"Sr": "0.9945 0.9943 0.0085", "Hf": "0.0190 0.0116 0.4918; 0.9847 0.2403 0.7483; 0.0171 0.5049 0.5014; 0.9843 0.7389 0.2568; 0.2668 0.2428 0.4983; 0.2705 0.7435 0.4999; 0.4838 0.2433 0.2505; 0.4834 0.2403 0.7483; 0.5119 0.5052 0.0007; 0.5178 0.5091 0.5017; 0.4827 0.7391 0.2512; 0.7364 0.0129 0.7455; 0.7651 0.2462 0.9998; 0.7690 0.2410 0.4965; 0.7472 0.7395 0.0142", "Zr": "0.9874 0.2436 0.2441; 0.0131 0.5160 0.9971; 0.0044 0.7411 0.7435; 0.2358 0.0101 0.2524; 0.2295 0.0100 0.7439; 0.2611 0.2385 0.9975; 0.2332 0.5084 0.2477; 0.2353 0.5036 0.7527; 0.2680 0.7428 0.9987; 0.5178 0.0105 0.9985; 0.5172 0.0105 0.4986; 0.4854 0.7429 0.7482; 0.7356 0.0118 0.2471; 0.7357 0.5052 0.2552; 0.7374 0.5061 0.7528; 0.7687 0.7459 0.5088", "O": "0.1363 0.1455 0.1279; 0.1207 0.1488 0.3753; 0.1327 0.1461 0.6199; 0.1224 0.1505 0.8674; 0.0663 0.4170 0.1794; 0.1843 0.4117 0.4304; 0.0692 0.4063 0.6747; 0.1831 0.4157 0.9344; 0.1288 0.6528 0.1189; 0.1180 0.6460 0.3782; 0.1406 0.6454 0.6302; 0.0758 0.9049 0.2111; 0.1914 0.9153 0.4400; 0.0652 0.9151 0.6678; 0.1539 0.8632 0.8924; 0.3892 0.1079 0.1242; 0.3701 0.1094 0.3755; 0.3841 0.1058 0.6242; 0.3644 0.1012 0.8752; 0.3176 0.3407 0.1817; 0.4345 0.3428 0.4298; 0.3179 0.3365 0.6787; 0.4323 0.3409 0.9258; 0.3828 0.6036 0.1256; 0.3676 0.6073 0.3750; 0.3875 0.6064 0.6240; 0.3628 0.6085 0.8748; 0.3232 0.8438 0.1736; 0.4355 0.8424 0.4245; 0.3221 0.8424 0.6743; 0.4337 0.8445 0.9257; 0.6384 0.1436 0.1229; 0.6188 0.1459 0.3727; 0.6337 0.1483 0.6232; 0.6130 0.1454 0.8740; 0.5675 0.4067 0.1767; 0.6819 0.4084 0.4317; 0.5692 0.4113 0.6842; 0.6857 0.4194 0.9341; 0.6274 0.6397 0.1322; 0.6158 0.6456 0.3796; 0.6384 0.6423 0.6305; 0.6130 0.6456 0.8811; 0.5776 0.8987 0.1704; 0.6875 0.9114 0.4315; 0.5719 0.9100 0.6779; 0.7000 0.9124 0.9269; 0.8708 0.1075 0.3672; 0.8846 0.1070 0.6189; 0.8565 0.1221 0.8674; 0.8172 0.3405 0.1775; 0.9310 0.3438 0.4284; 0.8165 0.3427 0.6731; 0.9261 0.3575 0.9152; 0.8746 0.6076 0.1321; 0.8665 0.6073 0.3829; 0.8913 0.6045 0.6342; 0.8817 0.6585 0.8910; 0.8359 0.8555 0.1572; 0.9332 0.8409 0.4305; 0.8255 0.8444 0.6876"}}, "notes_on_the_results": {"doubts": ["The cell that is listed as tetragonal is so only on average. It has distorted with the cell's own period, and only 46% of the Hf and Zr that could have eight bonds keep them. An undistorted tetragonal phase would lie higher."]}, "run_times": ["one phase's search with PET-MAD, and its r²SCAN+rVV10 relaxations in our DFT code, 5 runs (95 atoms): 459 to 1,059 s each on 4 vCPUs (AMD EPYC).", "one phase's search with PET-MAD, and its r²SCAN+rVV10 relaxations in our DFT code, 5 runs (95 atoms): 551 to 1,806 s each on 8 vCPUs (AMD EPYC).", "r²SCAN+rVV10 single points in our DFT code with a vacancy on each distinct site, and relaxations with steps from PET-MAD, 8 runs (93 to 94 atoms): 2,049 to 4,671 s each on 8 vCPUs (AMD EPYC, AMD EPYC 9755, Intel Xeon).", "tighter r²SCAN+rVV10 relaxations of the phases in our DFT code, 4 runs (93 atoms): 68 to 133 s each on 8 vCPUs (AMD EPYC 9755, Intel Xeon 6975P-C).", "r²SCAN+rVV10 single points in our DFT code, with a search for lower electronic states and Bader charges (93 atoms): 4,111 s on 8 vCPUs (AMD EPYC 9755).", "the phases, bands and saddle relaxed again in r²SCAN, in our DFT code, with steps from PET-MAD (93 atoms): 25,478 s on 8 vCPUs (AMD EPYC 9755).", "tighter r²SCAN relaxations of the phases in our DFT code (93 atoms): 425 s on 8 vCPUs (AMD EPYC 9755).", "r²SCAN single points in our DFT code, with a search for lower electronic states (93 atoms): 2,236 s on 8 vCPUs (AMD EPYC 9755).", "the phases, bands and saddle relaxed again in PBEsol, in our DFT code, with steps from PET-MAD (93 atoms): 12,672 s on 8 vCPUs (AMD EPYC 9755).", "tighter PBEsol relaxations of the phases in our DFT code (93 atoms): 247 s on 8 vCPUs (AMD EPYC 9755).", "PBEsol single points in our DFT code, with a search for lower electronic states (93 atoms): 1,582 s on 8 vCPUs (AMD EPYC 9755).", "the phases, bands and saddle relaxed again in LDA, in our DFT code, with steps from PET-MAD (93 atoms): 15,806 s on 8 vCPUs (Intel Xeon).", "tighter LDA relaxations of the phases in our DFT code (93 atoms): 277 s on 8 vCPUs (AMD EPYC 9755).", "LDA single points in our DFT code, with a search for lower electronic states (93 atoms): 1,477 s on 8 vCPUs (AMD EPYC 9755).", "HSE06 single points in our DFT code, with a search for lower electronic states (93 atoms): 274 s on one H100."]}